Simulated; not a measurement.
{"formula": "B2AsP", "space_group": "P-4m2", "property": "point defect", "of": {"defect": "As on B's site"}, "method": {"name": "DD-RSH-CAM supercell at one k-point, with the atoms held where r²SCAN left them after a search in PBEsol, and corrected for its size", "program": "VASP 6.6.1, with our DFT code for the band gap and the permittivities, and pydefect 0.10.1 for the correction"}, "notes": ["Charges from +2 to −2 were calculated, in a supercell of 68 atoms whose images lie 9.9 Å apart. There, at one mean-value k-point, away from Γ, VASP relaxed 18 defect structures with PBEsol, and then, with r²SCAN, the best at each charge that the defect held. A relaxation stops, often at its first step in the second functional, once it is predicted to gain under 4 meV more in the first or 8 meV in the second, and that gain is counted. One that runs out of steps may have up to 50 meV left. The size correction (after Kumagai and Oba) uses a static permittivity of 9.1 to 9.2 by axis.", "Only the nearest neighbours are listed, so longer bonds may be left out.", "The remaining notes are on the crystal's structure and ground state.", "The gap in r²SCAN is typically 20 to 30% too narrow, by our tests."], "structure": {"cell": {"a": 3.293, "c": 4.661}, "sites": [["B", "2g", 0, 0.5, 0.2624], ["As", "1a", 0, 0, 0], ["P", "1c", 0.5, 0.5, 0.5]], "relaxed_in": "r²SCAN", "starting_structure": "a calculated one from the Alexandria database"}, "values": {"host_band_gap_eV": 1.79, "stable_charges": [2, 1, 0], "transition_levels": [{"charges": "+2/+1", "above_valence_band_eV": 0.93, "below_conduction_band_eV": 0.86}, {"charges": "+1/0", "above_valence_band_eV": 1.4, "below_conduction_band_eV": 0.38}]}, "ground_state": {"method": "r²SCAN", "program": "our DFT code", "energy_above_hull_meV_per_atom": 29, "magnetic_order": "none"}, "notes_on_the_results": {"notes": ["VASP then ran DD-RSH-CAM on three of the defect's structures and on the perfect cell, with the atoms held. Those are the states that were stable in r²SCAN or might become so, and the hybrid hasn't tested any other charge. The valence-band top is the perfect cell's highest level, moved by r²SCAN's step from its k-point to the true top, and the gap of 1.8 eV is DD-RSH-CAM's by our DFT code. DD-RSH-CAM's share of exact exchange falls from 100% at short range to 11% at long range, which is the inverse of the crystal's electronic permittivity, and is half way between at 0.3 Å.", "As the Fermi level rises through the gap, the defect's charge goes from +2 to +1, then 0. (+2/+1) lies 0.93 eV above the valence-band top and 0.86 eV below the conduction-band bottom. (+1/0) lies 1.40 eV above the valence-band top and 0.38 eV below the conduction-band bottom. No negative state was found to be stable in the gap.", "Counting from the valence-band top, the study from r²SCAN's energies, in HSE06's gap of 1.8 eV, has (+2/+1) at 0.85 eV; (+1/0) at 1.38 eV. That puts (+2/+1) 0.96 eV and (+1/0) 0.43 eV below HSE06's conduction-band bottom.", "At a charge of +2, it has 2 P at 2.24 Å and 2 As at 2.30 Å, where B had 2 P at 1.98 Å and 2 As at 2.05 Å. At a charge of +1, with one unpaired electron and 58% of the atoms' spin on two P and one As, it has 2 P at 2.30 Å and 2 As at 2.32 Å, where B had 2 P at 1.98 Å and 2 As at 2.05 Å. At a charge of 0, it has 2 P at 2.32 to 2.39 Å and 2 As at 2.34 Å, where B had 2 P at 1.98 Å and 2 As at 2.05 Å."], "on_the_method": {"known_error": "This sort of defect wasn't checked systematically, but donors' levels deeper than 0.1 eV were 0.4 eV from measured ones on average, and anion vacancies' 0.2 eV."}}, "run_times": {"this_property": ["Our DFT code, r²SCAN DFPT permittivity and Born charges with their ground state (4 atoms, 490 k-points, 1,690-point k-mesh for the density and further k-points of its own for the field's response): 29 s on 4 vCPUs (AMD EPYC).", "Our DFT code, RPA@r²SCAN dielectric matrix at one q-point with its ground state (4 atoms, 8 k-points, 454 empty bands, 150 eV screening cutoff): 5 s on 4 vCPUs (Intel Xeon).", "Our DFT code, DD-RSH-CAM single point (4 atoms, 256 k-points): 14 s on 16 vCPUs (Intel Xeon).", "Our DFT code, DD-RSH-CAM's screened stand-in single point with band energies (4 atoms, 256 k-points, bands at 3 k-points): 19 s on 16 vCPUs (Intel Xeon).", "Our DFT code, r²SCAN single point (4 atoms, 245 k-points): 5 s on 4 vCPUs (Intel Xeon).", "Our DFT code, HSE06 single point with band energies (4 atoms, 256 k-points, bands at 3 k-points): 16 s on 16 vCPUs (Intel Xeon).", "Our DFT code, r²SCAN single point with band energies (4 atoms, 567 k-points, bands at 4 k-points): 7 s on 4 vCPUs (Intel Xeon).", "Our DFT code, r²SCAN DFPT Γ-point phonons, permittivity and Born charges with their ground state (4 atoms, 490 k-points, 1,690-point k-mesh for the density and further k-points of its own for the field's response): 53 s on 4 vCPUs (AMD EPYC).", "pydefect, finite-size charge corrections, 19 runs: 2 to 3 s each on 4 vCPUs (AMD EPYC), summing to 49 s.", "Its runs, timed or not, include those on the perfect crystal, and the semilocal search for the defect's structures."]}}